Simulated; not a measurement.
{"formula": "Ba2CaPd3O6", "space_group": "Fmmm", "property": "point defect", "of": {"defect": "K on Ba's site", "site": ["Ba", "8h", 0, 0.2319, 0]}, "method": {"name": "r²SCAN supercell at one k-point, searched from several starting structures in PBEsol, relaxed in VASP, given its energies by single points in our DFT code, corrected for its size, and set against HSE06's band edges", "program": "VASP 6.6.1 for the supercells' structures, with our DFT code for their energies, our DFT code for the band edges and the permittivity, and pydefect 0.10.1 for the correction", "known_error": "Twenty-four acceptors' levels were 0.26 eV from measured ones on average, and mostly too deep; formation energies were 0.5 eV off for Schottky and Frenkel pairs, nearly all in halides, and a like calculation of neutral oxygen vacancies was 0.8 eV off. All those tests but the oxygen vacancies' had VASP's energies for the supercells, and not our DFT code's. The cells weren't relaxed again in our DFT code, which would usually change the energies only slightly."}, "notes": ["Only the nearest neighbours are listed, so longer bonds may be left out. In such a compound of Pd, HSE06's gap may be too wide as well as too narrow, and the levels' depths err with it. The edges' error also passes into the formation energies of charged states, and of those with a shallow or localised carrier.", "The remaining notes are on the crystal's structure and ground state.", "In our tests on compounds of Rh, Ir, Pd, Pt or Au with oxygen or a halogen, the gap in r²SCAN was typically 30 to 50% narrower than HSE06's, which may itself be too wide."], "caution": "Some of these results are doubtful; see the notes after them.", "structure": {"cell": {"a": 8.768, "b": 11.472, "c": 15.015}, "sites": [["Ba", "8f", 0.25, 0.25, 0.25], ["Ba", "8h", 0, 0.2319, 0], ["Ca", "8i", 0, 0, 0.3291], ["Pd", "8g", 0.3257, 0, 0], ["Pd", "16n", 0.1584, 0, 0.1516], ["O", "16m", 0, 0.1175, 0.1947], ["O", "32p", 0.1875, 0.1171, 0.3986]], "relaxed_in": "r²SCAN", "starting_structure": "a measured one from the Crystallography Open Database"}, "values": {"host_band_gap_eV": 3.06, "stable_charges": [-1], "further_charges_may_be_stable": true, "transition_levels": [], "formation_energy_with_fermi_level_at_valence_band_top_eV": {"-1": 1.21}, "formation_energy_with_fermi_level_in_mid_gap_eV": -0.32, "growth_for_these_energies": {"favours_the_defect": "most", "chemical_potentials_from_elements_at_0_K_eV": {"K": -1.76, "Ba": -4.76}, "in_equilibrium_with": ["solid CaPd₃O₄ from the Materials Project", "solid Ba₃CaPdO₆ (structure by analogy)", "solid K₃Pd₂O₄ from the Materials Project"]}}, "ground_state": {"method": "r²SCAN", "program": "our DFT code", "energy_above_hull_meV_per_atom": 0, "magnetic_order": "none"}, "notes_on_the_results": {"notes": ["Charges from +1 to −1 were calculated, in a supercell of 96 atoms whose images lie 11.5 Å apart. There, at one mean-value k-point, away from Γ, VASP relaxed ten defect structures with PBEsol, and then, with r²SCAN, the best at each charge that the defect held. A relaxation stops, often at its first step in the second functional, once it is predicted to gain under 4 meV more in the first or 8 meV in the second, and that gain is counted. One that runs out of steps may have up to 50 meV left. The size correction (after Kumagai and Oba) uses a static permittivity of 12 to 67 by axis. Of two sites it is on the one that is lowest at a charge of −1, by 0.15 eV in PBEsol. Its other charges were started only there, and on another site its levels may differ.", "Aligned by the mean electrostatic potential, HSE06's valence-band top lies 0.81 eV below r²SCAN's, and its conduction-band bottom 0.57 eV above r²SCAN's, whose gap is 1.68 eV with the supercell's settings. Unless it is said below, a deep level stays put while those edges move, so its depth changes by that edge's shift.", "The formation energies and levels are from single points in our DFT code with r²SCAN, at the same k-point, on the structures that VASP relaxed: the perfect cell's and the defect's at a charge of −1, and also as the trapped hole distorts it. The elements' energies are our DFT code's too, as the chemical potentials are. The structures, the spins, the orbitals that decide which states count and the relaxation that follows a capture are VASP's. So are r²SCAN's own gap and band edges above, and the energy by which the perfect crystal traps a carrier, which therefore compares only roughly with the energies here.", "It isn't known whether the defect can turn positive.", "At a charge of −1, it has 10 O at 2.91 to 3.48 Å and 2 Pd at 3.52 to 3.63 Å, where Ba had 10 O at 2.83 to 3.40 Å and 2 Pd at 3.44 Å. At a charge of 0 the defect has the localised hole. It is shared by two Pd, which close from 3.05 to 2.85 Å and hold 26% and 25% of its orbital.", "The following capture's numbers are only for information, and aren't settled, since the energy of one of its two charges isn't. At a charge of 0 the defect can capture an electron from the conduction-band bottom, which frees 2.63 eV. The atoms then move, by 2.7 amu^½ Å in mass-weighted distance, and give 0.41 eV to phonons, so the emission peaks at 2.22 eV. Of that relaxation, 0.22 eV is the correction for the cell's size, mostly for the ions' polarisation beyond it. The motion and its forces are only those within the cell. By the forces that set off that motion, the phonons' mean energy is 34 meV, and so the Huang–Rhys factor is 12. That makes the band 0.28 eV wide at half its height in the cold, and 0.37 eV at 300 K. The two states' parabolas cross 3.0 eV up, which is the classical barrier to capture without light. Any error in HSE06's gap passes into these energies.", "A hole traps itself beside it by 0.44 eV, and in the perfect crystal by perhaps 0.30 eV, both by VASP, so the defect hardly binds it, and the energy and levels at a charge of 0 aren't counted.", "These numbers aren't settled, and are only for information. With the Fermi level at the valence-band top, the formation energy came out at 0.78 eV at a charge of 0. A localised carrier's energy is from an orbital of the distorted cell without it, and moves with its band edge from r²SCAN to HSE06. Counted from the valence-band top, the runs put the level (0/−1) at 0.43 eV.", "O₂ is taken as no richer than at 1000 K and 1 bar, and all else is at 0 K. With the Fermi level less than 1.85 eV below the conduction-band bottom its energy is below zero, so it would form until it had pushed the Fermi level back."]}, "run_times": {"this_property": ["Our DFT code, r²SCAN single point (24 atoms, 32 k-points): 20 s on 4 vCPUs (Intel Xeon).", "Our DFT code, HSE06 single point with band energies (24 atoms, 32 k-points, bands at 5 k-points): 2.7 min on 16 vCPUs (AMD EPYC).", "Our DFT code, r²SCAN single point with band energies (24 atoms, 63 k-points, bands at 4 k-points): 27 s on 4 vCPUs (Intel Xeon).", "Our DFT code, r²SCAN DFPT Γ-point phonons, permittivity and Born charges with their ground state (24 atoms, 45 k-points, further k-points of its own for the field's response): 1.9 min on 16 vCPUs (AMD EPYC).", "Our DFT code, r²SCAN DFPT Γ-point phonons with their ground state (24 atoms, 189 k-points): 3.7 min on 16 vCPUs (AMD EPYC).", "pydefect, finite-size charge corrections, 23 runs: 2 to 4 s each on 4 vCPUs, summing to 63 s.", "Our DFT code, r²SCAN single point, 3 runs (96 atoms, 1 k-point): from 40 s (charged cell) to 99 s on 4 vCPUs (Intel Xeon), summing to 3.4 min.", "Our DFT code, r²SCAN single point with band energies (24 atoms, 63 k-points, bands at 14 k-points): 36 s on 4 vCPUs (Intel Xeon).", "Its runs, timed or not, include those on the perfect crystal, and any on an element, but not those behind its hull of competing phases."]}}